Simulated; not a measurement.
{"formula": "LuPtSn", "space_group": "P-62m", "property": "optical response and colour of a metal", "method": {"name": "r²SCAN", "program": "dft", "known_error": "In our tests on 21 metals, its reflectance near 633 nm missed the measured one by 4 percentage points in the median, but by 19 to 28 in copper, TiN and AuAl₂, and in an earlier test by 38 in VN."}, "notes": ["The spectrum is that of independent particles, without local fields or spin–orbit coupling. The free electrons' damping isn't calculated, but taken as 0.1 eV. The transitions between bands are smeared by 0.1 eV, and their lifetimes, which would smooth peaks and dips, are left out.", "A reflectance is a flat surface's at normal incidence, and the colour is that of its mirror reflection in daylight. They and ε are means over polarisations. The film is free-standing and has that mean ε, and the sunlight is AM1.5G. The sphere is far smaller than the wavelength, and a value for a range is a mean over photon energy. The dip is the lowest clear local minimum from 390 to 750 nm, and its place is only rough.", "The lowest plasmon is taken as the first energy at which ε₁ rises through zero with an ε₂ under 2, or under 5 if that zero is sharp. The strongest peak of energy loss can lie far higher. Over 8 eV ε₁ often grazes zero, so the plasmon can be many eV wide, and another zero could have counted. Its energy hasn't been tested against measurement."], "caution": "The crystal's structure or ground state is in some doubt; see the notes after the results.", "values": {"unscreened_plasma_energy_of_free_electrons_eV": 3.26, "least_unscreened_plasma_energy_over_polarisations_eV": 2.52, "polarisation_of_plasmon_and_onset": "along c", "lowest_plasmon_eV": 14.88, "interband_onset_eV": null, "reflectance_percent": {"450 nm": 42, "550 nm": 49, "633 nm": 54, "650 nm": 54}, "permittivity_at_633_nm": {"ε1": 5.6, "ε2": 21}, "dip_in_reflectance": {"wavelength_nm": 440, "reflectance_percent": 41}, "interband_ε2": {"0.5 eV": 8.5, "0.75 eV": 8.3, "1 eV": 13, "1.25 eV": 22, "1.5 eV": 33, "2 eV": 21, "3 eV": 16, "5 eV": 8.4}, "colour_CIELAB": {"L*": 76, "a*": 0, "b*": 8, "C*": 8}, "sunlight_absorbed_by_an_opaque_piece_percent": 49, "daylight_through_a_10_nm_film_percent": 24, "width_of_hyperbolic_range_eV": 0.0, "absorption_of_a_small_sphere_in_water_um2_per_um3": {"400 to 700 nm": 13, "700 to 1350 nm": 3.0}, "mean_interband_ε2_from_800_to_2500_nm": 17}, "structure": {"cell": {"a": 7.409, "c": 3.938}, "sites": [["Lu", "3f", 0.4028, 0, 0], ["Pt", "1a", 0, 0, 0], ["Pt", "2d", "1/3", "2/3", 0.5], ["Sn", "3g", 0.7383, 0, 0.5]], "relaxed_in": "r²SCAN", "starting_structure": "a calculated one from the Materials Project"}, "ground_state": {"method": "r²SCAN", "program": "dft", "energy_above_hull_meV_per_atom": 0, "magnetic_order": "none"}, "notes_on_the_results": {"notes": ["The free electrons' plasma energy is 3.26 eV (2.5 across c and 4.4 along c). The plasmon is given for light polarised along c, where the crystal conducts best. That polarisation's ε₁ first rises through zero at 0.75 eV, but with an ε₂ of 6.3 that is too damped to count as a plasmon. The lowest zero that is sharp, or has little loss, is the plasmon at 14.88 eV.", "Up to 8 eV, the mean ε₂ of the transitions between bands has local peaks of 33 at 1.5 eV and 17 at 3.2 eV. For light polarised along c, the ε₂ of the transitions between bands is already over 1 at 0.3 eV, the lowest energy that is looked at, so no onset is given. A clear window, in which it stays under 1 just above the plasmon, is looked for only where the plasmon lies under 5 eV.", "At 633 nm, by axis, ε is 11 + 23i across c and −6.0 + 17i along c. Depending on the polarisation, it reflects 51% across c and 59% along c, a contrast of 7 points by the unrounded values.", "Between 0.5 and 5 eV, a small sphere of it in water absorbs with its most prominent peak at 2.62 eV, where its cross-section for each volume is 17 μm² per μm³ and ε is 1.6 + 8.5i for the polarisation that absorbs most. By 5 eV that cross-section has risen further, to 60. The sphere's plasmon needs ε₁ near −3.5 and a small ε₂.", "From 1.47 eV to 2.51 eV, ε₁ is negative for one polarisation and positive for another, and that is the widest of several such stretches. But to count as hyperbolic it has to be larger in size than ε₂ in both, and no such range is 0.05 eV wide. Within that stretch it comes nearest at 1.80 eV, where ε is 12 + 23i across c and −8.7 + 21i along c.", "The remaining notes are on the crystal's structure and ground state.", "Learned potentials relaxed some other structures of this formula and put them higher, and DFT didn't calculate them, so one may still be lower."]}, "run_times": {"this_property": ["r²SCAN single point with independent-particle optics (9 atoms, 396 k-points, 84 empty bands): 59 min on 4 vCPUs (AMD EPYC)."]}}